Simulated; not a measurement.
{"formula": "Ta4GaAl", "space_group": "P4/mcc", "property": "orbital make-up of the electronic states", "method": {"name": "r²SCAN, with Löwdin's projections of the states", "program": "our DFT code", "known_error": "In our tests on 61 crystals, our DFT code and VASP agreed within 0.05 eV on a centre and 1 point on a share nine times in ten, but another choice of orbitals often changes a share by 10 to 60% of itself, and typically moves a centre by 0.1 eV, or by 0.3 for an early metal's d and 0.7 for a metal's p."}, "notes": ["Our DFT code projects the states on free atoms' orbitals, made orthogonal by Löwdin's method, and our own script averages over energy, so counts and shares are approximate.", "A shell's centre is the mean energy of the middle 80% of its filled states, over all its element's atoms, and its marks are the means around their 10% and 90% points. Its count includes its share of the bonds, so a formally empty shell has one too.", "Energies are from the Fermi level, and states are counted down to −17 eV. A shell may have gaps between its marks, so its centre is a mean and needn't be a level. Weight in a distant band can pull a mark far out, and the centre too.", "Densities of states are of both spins, and are converged to about 5%, except beside narrow peaks and in dips. Those at the Fermi level are averaged over about 0.1 eV, so beside a steep edge they take in its tail.", "The rest of the states lies in shells that aren't named, such as most elements' outer s, or in no orbital, as between the atoms. Most metals' empty p shells aren't projected on, so their neighbours' counts and shares take in part of that weight.", "These states are calculated without spin–orbit coupling, which would split Ta 5d."], "values": {"filled_shells": {"Ta 5d": {"electrons_per_atom": 4.0, "centre_eV": -2.09, "lower_mark_eV": -4.8, "upper_mark_eV": -0.7}, "Ga 4s": {"electrons_per_atom": 1.0, "centre_eV": -7.67, "lower_mark_eV": -10.0, "upper_mark_eV": -2.9}, "Ga 4p": {"electrons_per_atom": 2.5, "centre_eV": -3.52, "lower_mark_eV": -7.5, "upper_mark_eV": -1.4}, "Al 3p": {"electrons_per_atom": 2.4, "centre_eV": -3.24, "lower_mark_eV": -6.6, "upper_mark_eV": -1.3}}, "states_at_the_fermi_level_per_eV_per_atom": 0.53, "mean_states_per_eV_per_atom_in_ranges_from_the_fermi_level": {"−1.5 to 0 eV": 0.66, "−0.3 to 0 eV": 0.5, "0 to 0.3 eV": 0.53, "0 to 1.5 eV": 0.59}, "shares_at_the_fermi_level_percent": {"Ta 5d": 84, "Ga 4p": 3, "Al 3p": 3, "the rest": 10}, "states_at_the_fermi_level_per_eV_per_atom_of_its_element": {"Ta 5d": 0.67, "Ga 4s": 0.007, "Ga 4p": 0.096, "Al 3p": 0.093}}, "structure": {"cell": {"a": 6.306, "c": 5.104}, "sites": [["Ta", "8m", 0.1552, 0.3417, 0], ["Ga", "2a", 0, 0, 0.25], ["Al", "2c", 0.5, 0.5, 0.25]], "relaxed_in": "r²SCAN", "starting_structure": "a calculated one from the Alexandria database"}, "ground_state": {"method": "r²SCAN", "program": "our DFT code", "energy_above_hull_meV_per_atom": 46, "magnetic_order": "none"}, "notes_on_the_results": {"notes": ["Within 1.5 eV of the Fermi level the density of states, per eV and atom and averaged over about 0.1 eV, is highest (1.75) at the lower end of that range. Within 1.5 eV of the Fermi level it is lowest (0.34) at −0.55 eV."]}, "run_times": {"this_property": ["Our DFT code, r²SCAN single point with density of states (12 atoms, 252 k-points, 1,573-point k-mesh for the density of states): 24 s on 16 vCPUs (AMD EPYC)."]}}